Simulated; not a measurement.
{"material": "bilayer CrSBr", "family": "bilayers of layered halides, oxides and other crystals", "design": {"layer": "CrSBr"}, "joint": "bilayer CrSBr", "method": "Two layers in vacuum, at 0 K, with their atoms and lattice relaxed in r²SCAN+rVV10 (PAW, 500 eV, and 700 eV for the lattice). They are also pressed up to 1.2 Å closer and relaxed again, and the lower minimum is kept. Stiffnesses are those between the layers' centres of mass, with each plane of atoms free to move as a whole, and that for shear is the mean of two directions. The parted layers keep the joint's lattice. Where a crystal has two unlike gaps that alternate, only one is calculated. Band gaps are found on a k-mesh, where any spin–orbit shift is r²SCAN's, and any shift to HSE06 is interpolated from a mesh that may be coarser. Energies and forces have no spin–orbit coupling or dipole correction. No other stacking, magnetic order or charge-density wave is sought.", "check_against_measurements": {"summary": "The gap was compared with those of 43 bulk crystals (Crystallography Open Database), 36 of them with halogens outermost. On the 40 that gave a value it was 0.02 Å too wide on average, and 0.11 Å off in a change between two of them, against 1.0 Å for predicting none. Only three had gaps under 2 Å, which came out about 0.16 Å too narrow, and without them the error is 0.09 Å against 0.46. All but one had at most 8 atoms in a layer's cell, as only half of the list does. The comparison leaves out hydroxides, which are unchecked, and five layers with pnictogens outermost that had been compared earlier, one of which was 1.1 Å wider than its bulk crystal. The stiffnesses were compared with 13 crystals' each, nearly all from a bulk crystal's elastic constants or vibrations, which needn't be a bilayer's. A change in the shear stiffness was off by a factor of 2.3, against 2.7 for predicting none, and one in the normal stiffness by a factor of 2.6, which is no better than predicting none. Without that same pnictogen the factors are 1.5 and 1.9. The work of separation is unchecked.", "properties": {"gap between the layers": {"bar": "met", "least_change_taken_as_resolved": "0.35 Å"}}, "failed": {"normal stiffness": "an error in a change of 0.96 in the logarithm, against a bar of 0.25 and 0.88 for predicting no change"}}, "start": "The layers began as they lie in a library's structure of the crystal, in space group 59, which a learned potential had relaxed. Their gap began at 2.79 Å. Once relaxed, they were pressed 1.2 Å closer and relaxed again, which led to the same energy, within 0.002 J/m².", "spins": "The spins began parallel. In one layer as it began, they lower the cell's energy by 4.86 eV. The cell's moment is 12.00 μB.", "k_mesh": [15, 12], "values": {"normal_stiffness_GPa_per_nm": 31.4, "breathing_mode_per_cm": 23.3, "breathing_mode_share_of_rigid_motion": 1.0, "shear_stiffness_GPa_per_nm": 22.9, "shear_modes_per_cm": [19.7, 19.8], "gap_between_outermost_nuclei_angstrom": 2.408, "nearest_atoms": "Br–Br", "nearest_distance_angstrom": 3.81, "work_of_separation_J_per_m2": 0.236, "rigid_pull_angstrom_and_J_per_m2": [[-0.3615, 0.0297], [-0.1815, 0.0066], [-0.0015, 0.0], [0.1785, 0.0048], [0.3585, 0.0169], [0.5385, 0.0332], [0.7185, 0.0514], [0.8985, 0.07], [1.0785, 0.0879]], "one_layer_as_it_lies_in_the_joint": {"method": "HSE06 without spin–orbit coupling", "band_gap_eV": 1.97}, "bilayer": {"method": "HSE06 without spin–orbit coupling", "band_gap_eV": 1.86}}, "structure_before_relaxing": {"lattice_angstrom": [[3.5405, 0.0, 0.0], [0.0, 4.7555, 0.0], [0.0, 0.0, 29.16]], "symbols": ["Cr", "S", "Cr", "Br", "S", "Br", "Cr", "S", "Cr", "Br", "S", "Br"], "positions_angstrom": [[1.77, 0.0, 9.365], [1.77, 2.378, 9.791], [0.0, 2.378, 11.401], [0.0, 0.0, 7.579], [0.0, 0.0, 10.975], [1.77, 2.378, 13.187], [1.77, 0.0, 17.759], [1.77, 2.378, 18.185], [0.0, 2.378, 19.795], [0.0, 0.0, 15.973], [0.0, 0.0, 19.369], [1.77, 2.378, 21.581]], "layer": [0, 0, 0, 0, 0, 0, 1, 1, 1, 1, 1, 1]}, "structure": {"lattice_angstrom": [[3.5222, 0.0, 0.0], [0.0, 4.7395, 0.0], [0.0, 0.0, 29.16]], "symbols": ["Cr", "S", "Cr", "Br", "S", "Br", "Cr", "S", "Cr", "Br", "S", "Br"], "positions_angstrom": [[1.761, 0.0, 9.569], [1.761, 2.37, 9.985], [0.0, 2.37, 11.597], [0.0, 0.0, 7.784], [0.0, 0.0, 11.183], [1.761, 2.37, 13.377], [1.761, 0.0, 17.565], [1.761, 2.37, 17.978], [0.0, 2.37, 19.592], [0.0, 0.0, 15.785], [0.0, 0.0, 19.177], [1.761, 2.37, 21.377]], "layer": [0, 0, 0, 0, 0, 0, 1, 1, 1, 1, 1, 1]}, "run_times": ["r²SCAN+rVV10 single points (6 atoms): 19 s on 4 vCPUs (Intel Xeon).", "r²SCAN+rVV10 single points (6 atoms): 12 s on 16 vCPUs (AMD EPYC).", "r²SCAN+rVV10 relaxation of the lattice in the DFT code, 2 runs (12 atoms): 217 to 271 s each on 16 vCPUs (AMD EPYC, Intel Xeon).", "r²SCAN+rVV10 relaxation, 3 runs (6 to 12 atoms): 21 to 74 s each on 16 vCPUs (AMD EPYC).", "r²SCAN+rVV10 single points, 41 runs (12 atoms): 31 to 129 s each on 16 vCPUs (AMD EPYC, Intel Xeon).", "r²SCAN+rVV10 band edges, 4 runs (6 to 12 atoms): 8 to 43 s each on 16 vCPUs (AMD EPYC, Intel Xeon).", "HSE06 band edges, 2 runs (6 to 12 atoms): 213 to 1,470 s each on 16 vCPUs (AMD EPYC, Intel Xeon)."]}